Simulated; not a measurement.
{"formula": "BaTe", "space_group": "Fm-3m", "property": "an insulator's gap by GW with its levels iterated, and r²SCAN's screening held", "method": {"name": "evGW₀, starting from the crystal as relaxed in r²SCAN+rVV10", "program": "VASP 6.6.1; our DFT code", "as_run": ["evGW₀, by VASP on top of our DFT code's G₀W₀, on the structure that r²SCAN+rVV10 relaxed in our DFT code, without spin–orbit coupling or phonons. The levels in G are iterated, while the orbitals and the screening stay r²SCAN's."], "by_quantity": ["band gap, least direct gap: evGW₀"], "in_general": "The quasiparticle levels are put back into the Green's function until they reproduce themselves, while the orbitals and the screening stay r²SCAN's. That suits s and p semiconductors, and fails where r²SCAN's bands are poor. Spin–orbit coupling and phonons are left out. On nine simple solids it missed measured gaps, with phonons' effect removed, by 0.1 eV on average and 0.4 at worst. Our DFT code calculates the first step and VASP the further cycles. Our own scripts extrapolate the first step in plane waves and k-points, add the cycles' change, and interpolate onto denser bands."}, "notes": ["evGW₀, by VASP on top of our DFT code's G₀W₀, on the structure that r²SCAN+rVV10 relaxed in our DFT code, without spin–orbit coupling or phonons. The levels in G are iterated, while the orbitals and the screening stay r²SCAN's.", "Spin–orbit coupling on Te can narrow the gap by tenths of an eV or more where its p or d states form a band edge, above all a degenerate one."], "structure": {"cell": {"a": 7.016}, "sites": [["Ba", "4a", 0, 0, 0], ["Te", "4b", 0.5, 0.5, 0.5]], "relaxed_in": "r²SCAN+rVV10", "starting_structure": "a measured one from the Crystallography Open Database"}, "values": {"band_gap_by_evGW₀_in_eV": 3.2, "least_direct_gap_by_evGW₀_in_eV": 3.62}, "notes_on_the_results": {"notes": ["Band gap by evGW₀: 3.20 eV, indirect, from Γ to X. The least direct gap is 3.62 eV, at X.", "Between the two edge states r²SCAN gives a gap of 1.96 eV, one step of GW from it gives 3.03 and evGW₀ gives 3.20.", "One step keeps only the share Z of the correction, 0.78 at the top and 0.81 at the bottom, and iterating the levels restores part of the rest.", "Convergence: the first step is our DFT code's, extrapolated in its k-mesh and basis, with a remainder that is fitted to higher cutoffs in small cells. What the cycles add to it is VASP's, on 27 k-points with the screening cut off at 100 eV. The numerical error is about ±0.08 eV, its largest part from the first step's extrapolations."], "on_the_method": {"caveats": ["The numerical error is about ±0.08 eV, its largest part from the first step's extrapolations."], "uncertainty_of_the_calculation": {"band gap": "0.08 eV"}}}, "run_times": {"this_calculation": ["Our DFT code, G₀W₀@r²SCAN quasiparticle energies with their ground state, 7 runs (2 atoms): from 2 s (2×2×2 k-mesh, 209 bands, 100 eV screening cutoff) to 2.1 min (2×2×2 k-mesh, 1,581 bands, 400 eV screening cutoff) on 4 vCPUs (AMD EPYC), summing to 3.3 min.", "Our DFT code, r²SCAN+rVV10 single point with band energies, 2 runs (2 atoms, 5×5×5 k-mesh): 2 s (bands at 9 k-points) and 2 s (bands at 3 k-points) on 4 vCPUs (AMD EPYC)."]}}